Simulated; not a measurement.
{"formula": "Fr4AmO5", "space_group": "C2", "property": "effective masses", "method": {"name": "r²SCAN without spin–orbit coupling or phonons, as the bare bands' conductivity masses, averaged over each edge's carriers at 300 K", "program": "The DFT code and BoltzTraP2 26.3.1"}, "notes": ["A carrier's mass is the harmonic mean over directions.", "The distance to the next band is the least at one k-point, among the states within 0.1 eV of the edge.", "The masses are averaged over magnetic domains.", "The moments are held in their order, which a real crystal may have lost at 300 K. Another order, even of nearly the same energy, can halve or double a heavy mass.", "Values are capped at 50 mₑ. A heavier mass is only rough, and the interpolation's noise can make it far too light.", "In reality an actinide's 5f bands are much changed by spin–orbit coupling and by correlation, which are left out, so the figures for any edge that is made of them are only a rough guide.", "The remaining notes are on the crystal's structure and ground state.", "Nearly all the compounds of Am and Fr from which the hull is built are copies of like elements' compounds, so a missing competing phase is likelier than usual.", "A partly filled 5f shell has several states in r²SCAN, and a calculation can end in one that is up to 0.1 eV per atom above the lowest, with another gap and another ranking of the magnetic orders. An order of the 5f electrons can distort a crystal far more here than it really does: in our tests it strained a cubic one by 3.5%. In our tests against measurement, r²SCAN bound trivalent americium too weakly, by about 0.8 eV for each Am atom, and tetravalent by 0.4. So it can make americium divalent where it really isn't.", "The ground state's moments on americium are the spins alone, without the orbital moments that spin–orbit coupling brings. In trivalent americium, the usual kind, the orbital moment cancels the spin, so americium may really have no moment.", "r²SCAN puts the filled 5f levels of americium too high and the empty ones too low, so the real gap may be much wider than r²SCAN's, as it was by 1.5 to 2 eV in our tests of three dioxides.", "r²SCAN can choose the wrong magnetic order, or give one to a crystal that really has none."], "caution": "Some of these results are doubtful; see the notes after them.", "values": {"electron_mass_mₑ": 23, "electron_masses_by_direction_mₑ": {"at 20° from [101]": 10, "at 6° from [10−1]": 44, "along b": "over 50"}, "electron_density_of_states_mass_mₑ": 11, "effective_density_of_conduction_states_at_300_K_per_cm3": 9.6e+20, "distance_to_the_next_conduction_band_of_its_spin_eV": 0.0, "hole_mass_mₑ": 20, "hole_masses_by_direction_mₑ": {"along a": 8.3, "along b": 36, "normal to the ab plane": "over 50"}, "hole_density_of_states_mass_mₑ": 13, "effective_density_of_valence_states_at_300_K_per_cm3": 1.2e+21, "distance_to_the_next_valence_band_of_its_spin_eV": 0.23}, "structure": {"cell": {"a": 12.85, "b": 6.18, "c": 9.096, "beta": 134.14}, "sites": [["Fr", "4c", 0.0958, 0, 0.7994], ["Fr", "4c", 0.2027, 0.5139, 0.6041], ["Am", "2a", 0, 0.482, 0], ["O", "2a", 0, 0.1458, 0], ["O", "4c", 0.0723, 0.4876, 0.8685], ["O", "4c", 0.2057, 0.5393, 0.2778]], "relaxed_in": "r²SCAN", "starting_structure": "a guess, made by putting other elements into another crystal's structure, with its cell estimated from like compounds, by learned potentials and a fit to DFT's volumes"}, "ground_state": {"method": "r²SCAN", "program": "dft", "energy_above_hull_meV_per_atom": 22, "magnetic_order": "antiferromagnetic", "kind_of_order_is_decided_in_this_method": false}, "notes_on_the_results": {"notes": ["Electrons: 10.5 mₑ at 20° from [101], 44.3 at 6° from [10−1] and 68 along b, with a harmonic mean of 22.6. Their density-of-states mass, with all bands and valleys, is 11.3 mₑ. At the edge's own wavevector, the next band of its spin lies 0.08 eV higher. Among the states within 0.1 eV of the edge, that vertical distance falls to zero.", "Holes: 8.27 mₑ along a, 36.1 along b and 480 normal to the ab plane, with a harmonic mean of 19.9. Their density-of-states mass, with all bands and valleys, is 13.1 mₑ. At the edge's own wavevector, the next band of its spin lies 0.32 eV lower. Among the states within 0.1 eV of the edge, that vertical distance falls to about 0.23 eV.", "The gap of these bands, 0.72 eV, is well under HSE06's, 2.18, so their edges may be other states than the real ones, or have other shapes.", "The magnetic cell is twice as large as the crystal's primitive cell. That folds the bands, so the next band can be the same one, brought from another wavevector.", "The remaining notes are on the crystal's structure and ground state.", "The crystal's relaxation began in space group I4 with 10 atoms in the primitive cell, and didn't keep that symmetry.", "The crystal lies 22 meV per atom above another structure of this formula, one built by analogy with a form of K₄UO₅, in space group P-1.", "The magnetic order is undecided, since the lowest states are too close to rank with confidence."], "on_the_method": {"known_error": "We have no test on magnets or on bands as narrow as its electrons' and holes', whose masses depend strongly on the functional, and whose real carriers often hop as small polarons."}}, "run_times": {"this_property": ["r²SCAN single point with band energies, 4 runs (20 atoms, 84 k-points, spin-polarised): from 4.6 min (bands at 62 k-points) to 34 min (bands at 320 k-points) on 16 vCPUs (Intel Xeon), summing to 66 min.", "BoltzTraP2, band interpolation and Boltzmann transport (20 atoms, 8 bands, 140 irreducible k-points): 2 s on 4 vCPUs (Intel Xeon).", "Together these used 18 vCPU-hours."]}}